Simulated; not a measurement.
{"formula": "Rb3AgPu2O9", "space_group": "P-3m1", "property": "refractive index and optical absorption", "method": {"name": "r²SCAN by independent particles, moved to HSE06's gap, without excitons, local fields, phonons or spin–orbit coupling", "program": "dft", "known_error": "We have no test on magnets, and in our tests on 54 other crystals with direct gaps over 1.2 eV, it missed the refractive index measured below the gap by 3% on average."}, "notes": ["In a magnet one shift for all transitions is crude, and those within an ion's own shell, which colour many such crystals, are missing. With Pu, spin–orbit coupling could lower the edge by anything from almost nothing to about 1.2 eV, and no value from this spectrum is corrected for that. If p, d or f levels of Pu form a band edge, spin–orbit coupling mixes them, which can brighten a weak or forbidden transition, though not one that parity forbids, and can shrink the spread between polarisations. r²SCAN misplaces the f levels of Pu, so the transitions from or to them are unreliable.", "Spin–orbit coupling, which is left out, splits a partly filled f shell, and may change the gap and this spectrum markedly.", "The onsets share the error of HSE06's gap. We have no test on such magnets, and in our tests on four magnetic dioxides of actinides HSE06 missed the measured gap by 0.3 eV on average.", "The remaining notes are on the crystal's structure and ground state.", "A partly filled 5f shell has several states in r²SCAN, and a calculation can end in one that is up to 0.1 eV per atom above the lowest, with another gap and another ranking of the magnetic orders.", "r²SCAN puts the filled 5f levels of plutonium too high and the empty ones too low, so the real gap may be much wider than r²SCAN's, as it was by 1.5 to 2 eV in our tests of three dioxides.", "With spin–orbit coupling a gap in r²SCAN is usually too narrow, so it needn't be nearer the real one than the gap without.", "r²SCAN can choose the wrong magnetic order, or give one to a crystal that really has none."], "caution": "The crystal's structure or ground state is in some doubt; see the notes after the results.", "values": {"refractive_index_at_long_wavelengths": 2.45, "electronic_permittivity": 5.99, "refractive_index_at_589_nm": 2.8, "refractive_index_at_589_nm_by_polarisation": {"across c": 2.76, "along c": 2.87}, "birefringence_at_long_wavelengths": 0.036, "birefringence_at_589_nm": 0.109, "abbe_number": null, "onset_of_direct_absorption_at_1_per_μm_eV": 2.29, "onset_above_band_gap_eV": 0.05, "onset_of_direct_absorption_at_10_per_μm_eV": 2.48, "direct_absorption_at_589_nm_per_μm": 0, "efficiency_of_an_ideal_solar_cell_0.5_μm_thick_by_direct_absorption_percent": 16.1}, "structure": {"cell": {"a": 6.059, "c": 7.5}, "sites": [["Rb", "1a", 0, 0, 0], ["Rb", "2d", "1/3", "2/3", 0.3491], ["Ag", "1b", 0, 0, 0.5], ["Pu", "2d", "1/3", "2/3", 0.8396], ["O", "3e", 0.5, 0, 0], ["O", "6i", 0.183, 0.817, 0.6923]], "relaxed_in": "r²SCAN", "starting_structure": "a calculated one from the Alexandria database"}, "ground_state": {"method": "r²SCAN", "program": "dft", "energy_above_hull_meV_per_atom": 38, "magnetic_order": "antiferromagnetic"}, "notes_on_the_results": {"notes": ["Every transition is moved up by 1.10 eV, which makes the least direct gap 2.24 eV, as in HSE06. That is also its band gap, to within 0.02 eV.", "The transition across r²SCAN's least direct gap, at A, is weak: its Kane energy 2|p|²/m is 0.04 eV, as a mean over polarisations (0.00 across c and 0.12 along c). Several states lie at each end, and the Kane energy is summed over those at one end. The first transition at that point whose mean Kane energy is 1 eV or more lies 0.91 eV higher.", "Some polarisation reaches 1 per μm at 2.25 eV, and at 2.41 eV all of them do, a spread of 0.16 eV. By axis, it is first reached at 2.41 eV across c and 2.25 eV along c.", "Up to 9 eV, the mean ε₂, smoothed by 0.1 eV, has 6 peaks, of which the lowest in energy and the most prominent are 2.4 at 2.6 eV, 11 at 3.4 eV, 4.2 at 6.2 eV and 3.4 at 7.8 eV.", "The mean index rises by 0.1626 from 656 to 486 nm, for an Abbe number of 11.1, which doesn't count, since the crystal absorbs at or near those wavelengths.", "Sunlight (AM1.5G) offers 10.1 mA/cm² above the band gap of 2.23 eV, of which a film 500 nm thick on a mirror, with no reflection at its front, absorbs 9.1. With only the radiative loss of a perfect absorber with that gap, a film's efficiency would be 16.1%.", "The remaining notes are on the crystal's structure and ground state.", "The ground state's moments on plutonium are the spins alone, without the orbital moments that spin–orbit coupling brings. The real moments on plutonium, and their order, may be quite different, or they may vanish."]}, "run_times": {"this_property": ["HSE06 single point with band energies (15 atoms, 36 k-points, bands at 3 k-points, spin-polarised): 3.1 min on 16 vCPUs (Intel Xeon).", "PBEsol+U single point, 2 runs (15 atoms, 18 k-points, spin-polarised): 10 to 21 s each on 4 vCPUs (Intel Xeon).", "PBEsol+U search for the lowest filling of the orbitals (15 atoms, 18 k-points, spin-polarised, light settings): 19 s on 4 vCPUs (Intel Xeon).", "HSE06 single point (15 atoms, 36 k-points, spin-polarised): 77 s on 16 vCPUs (Intel Xeon).", "r²SCAN single point with independent-particle optics, 2 runs (15 atoms, 144 k-points, spin-polarised): 1.9 min (1 k-point for the optics, 45 empty bands) and 22 min (74 empty bands, k·p interpolation between the k-points) on 4 vCPUs (Intel Xeon).", "Together these used 2.8 vCPU-hours."]}}